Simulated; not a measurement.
{"formula": "MgZnAl4", "space_group": "Cmc2_1", "property": "Bader charges", "method": {"name": "r²SCAN, with Bader's analysis of the density", "program": "our DFT code", "known_error": "In our tests on over 100 crystals, our DFT code's and VASP's mean charges of an element differed by 0.01 e in the median, and by about 0.3 e at most, in perchlorates, where our DFT code's match a calculation with all the electrons."}, "notes": ["Sites are numbered by element in the order of the structure's list, and are given only where an element's atoms differ by 0.05 e or more.", "A Bader charge is not an oxidation state: in a salt it's usually smaller, and in an alloy it also counts how the atoms share the space.", "Our own script averages the atoms' charges, and gives any maximum of the density on a bond between two like atoms of a non-metal or metalloid to those atoms.", "Electrons between the atoms, as in an electride, count as an atom's unless the density has a maximum there."], "structure": {"cell": {"a": 4.034, "b": 12.305, "c": 8.044}, "sites": [["Mg", "4a", 0, 0.1679, 0], ["Zn", "4a", 0, 0.334, 0.2517], ["Al", "4a", 0, -0.0004, 0.7527], ["Al", "4a", 0, 0.1638, 0.5062], ["Al", "4a", 0, 0.3352, 0.7541], ["Al", "4a", 0, 0.4963, 0.0043]], "relaxed_in": "r²SCAN", "starting_structure": "a calculated one from the Alexandria database"}, "values": {"mean_charges_e": {"Mg": 1.55, "Zn": -0.78, "Al": -0.19}, "charges_of_unlike_sites_e": {"Al1": -0.22, "Al2": -0.06, "Al3": -0.39, "Al4": -0.1}, "mean_basin_volumes_Å3": {"Mg": 5.9, "Zn": 20.0, "Al": 18.5}}, "ground_state": {"method": "r²SCAN", "program": "our DFT code", "energy_above_hull_meV_per_atom": 76, "magnetic_order": "none"}, "run_times": {"this_property": ["Our DFT code, r²SCAN single point with Bader charges (12 atoms, 432 k-points): 34 s on 4 vCPUs (AMD EPYC)."]}}